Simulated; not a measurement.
{"material": "CuAu(101) on Si₂N₂O(010) (sinoite structure)", "family": "metal films on covalent crystals", "design": {"metal": "CuAu(101)", "substrate": "Si2N2O(010)"}, "interface": "CuAu(101) on Si₂N₂O(010) (sinoite structure)", "metal_structure": "L1₀", "model": "A clean film on a clean face, at 0 K. It is strained to a common cell with at least six of its atoms to a layer, and never to a smaller one or a multiple of that, even where the two lattices match, so it usually meets the face at many different sites. The work of adhesion is the work to part them, or twice the metal's surface energy if that is less. The contact angle follows from it by the Young–Dupré equation.", "method": "r²SCAN+rVV10 with PAW at 450 eV, in the DFT code. The learned potential PET-MAD searched for the face's reconstruction and the film's placing, and DFT relaxed the lowest that it found, with the ceramic's lower half held and the film's outer layers rigid. There is no dipole correction. Each material's crystal and surface energy, and an insulator's band edges, were calculated once beforehand, and aren't among this design's timed runs.", "check_against_measurements": {"summary": "This method failed its check. The work of adhesion was compared with published wetting, mostly read at second hand. Nearly all is of liquid drops, whose works were divided by 0.78, the median ratio of the liquids' measured tensions to the calculated surface energies. On 27 pairs, changes were 0.65 J/m² off, where 0.45 was allowed and predicting none gives 0.61, and the values were 0.7 J/m² too high on average, perhaps because the measured faces were oxidised. Changes of metal on one crystal were 0.44 off, against 0.70, and changes of crystal 0.92, against 0.36. The angle was not scored, and the height and the barrier are unchecked. Only six of the listed crystals were compared, and no film of Sb, Bi or a compound.", "properties": {}}, "known_limit": "The work to part is the strained film's, while the metal's surface energy is the unstrained one. The contact angle, the cap on the work of adhesion and any interface energy therefore mix the two, and may be biased where the strain changes the film's area by over 5%, as it does in this cell. The size of that bias wasn't calculated.", "warnings": ["The film is perfectly ordered, and none of its elements is let gather at a face. Its contact angle is only formal."], "caution": "Some of these results are doubtful; see the notes after them.", "work_of_adhesion_J_per_m2": 1.96, "work_to_part_J_per_m2": 1.96, "work_to_part_before_sides_relax_J_per_m2": 3.54, "work_to_part_by_PET_MAD_J_per_m2": 1.51, "given_back_as_sides_relax_J_per_m2": {"film": 0.62, "ceramic": 0.97}, "contact_angle_degrees": 67, "metal_surface_energy_J_per_m2": 1.41, "ceramic_surface_energy_mean_of_both_faces_J_per_m2": 2.42, "first_layer_above_highest_ceramic_atom_angstrom": 1.65, "first_layer_to_nearest_ceramic_atom": {"Au–N": {"least_angstrom": 3.03, "mean_angstrom": 3.29, "film_atoms": 3, "film_atoms_near_the_least": 2, "near_means_within_angstrom": 0.35}, "Au–Si": {"least_angstrom": 2.37, "mean_angstrom": 2.82, "film_atoms": 3, "film_atoms_near_the_least": 2, "near_means_within_angstrom": 0.35}, "Au–O": {"least_angstrom": 3.32, "mean_angstrom": 3.37, "film_atoms": 3, "film_atoms_near_the_least": 3, "near_means_within_angstrom": 0.35}, "Cu–N": {"least_angstrom": 2.05, "mean_angstrom": 2.06, "film_atoms": 3, "film_atoms_near_the_least": 3, "near_means_within_angstrom": 0.35}, "Cu–Si": {"least_angstrom": 2.87, "mean_angstrom": 2.88, "film_atoms": 3, "film_atoms_near_the_least": 3, "near_means_within_angstrom": 0.35}, "Cu–O": {"least_angstrom": 2.62, "mean_angstrom": 2.91, "film_atoms": 3, "film_atoms_near_the_least": 1, "near_means_within_angstrom": 0.35}}, "in_the_top_angstrom_of_a_cell_of_the_bare_face": "2 N, 2 O and 2 Si", "area_angstrom2": 43.0, "film_principal_strains": [0.0681, 0.0388], "angle_as_laid_between_film_shortest_in_plane_bond_and_face_shortest_repeat_degrees": 31.4, "k_mesh": [5, 3, 1], "electron_barrier_with_HSE06_edges_eV": 4.17, "ceramic_HSE06_gap_on_its_mesh_eV": 6.68, "barrier_range_over_the_middle_atoms_eV": 0.27, "barrier_definition": "The bulk's HSE06 conduction edge, lined up on the electrostatic potential at the slab's middle atoms, less the slab's r²SCAN+rVV10 Fermi level. The range is the span of those atoms' line-ups. That span is between single sites of a thin, relaxed slab, and isn't the mean's error. In 173 test designs the innermost atoms alone moved the mean by at most about 0.25 eV.", "bulk_HSE06_and_r2SCAN_edges_seconds_on_16_CPUs": 11, "crystals": ["Si₂N₂O is indexed in Cmc21, with a = 8.867 Å, b = 5.481 Å, c = 4.845 Å, as DFT relaxed it. It started from the Crystallography Open Database's entry 2000185, which PET-MAD relaxed first.", "CuAu is indexed in P4/mmm, with a = 2.845 Å, c = 3.533 Å, as DFT relaxed it. It started from the Crystallography Open Database's entry 9004223, which PET-MAD relaxed first."], "structure_relaxed_by_PET_MAD": {"cell_angstrom": [[0.0, 4.845, 0.0], [-8.867, 0.0, 0.0], [0.0, 0.0, 26.236]], "elements": ["N", "N", "Si", "Si", "O", "O", "Si", "Si", "N", "N", "N", "N", "Si", "Si", "O", "O", "Si", "Si", "N", "N", "N", "N", "Si", "Si", "O", "O", "Si", "Si", "N", "N", "Cu", "Cu", "Cu", "Au", "Au", "Au", "Cu", "Cu", "Cu", "Au", "Au", "Au", "Cu", "Cu", "Cu", "Au", "Au", "Au", "Cu", "Cu", "Cu", "Au", "Au", "Au"], "positions_angstrom": [[-6.323, 4.122, 5.5], [-2.544, 4.122, 5.5], [-5.902, 2.63, 5.893], [-2.966, 2.63, 5.892], [-4.434, 2.021, 5.568], [-0.0, 4.723, 6.425], [-7.265, 4.827, 6.689], [-1.602, 4.827, 6.689], [-6.849, 1.662, 6.904], [-2.018, 1.662, 6.904], [-1.917, 4.1, 8.267], [-6.95, 4.1, 8.267], [-1.562, 2.424, 8.415], [-7.304, 2.424, 8.415], [0.0, 2.158, 8.77], [-4.433, 4.592, 9.105], [-2.872, -0.002, 9.489], [-5.993, -0.002, 9.489], [-2.512, 1.675, 9.638], [-6.354, 1.674, 9.637], [-6.299, 4.095, 11.027], [-2.564, 4.096, 11.028], [-6.007, 2.407, 11.173], [-2.858, 2.408, 11.173], [-4.433, 2.11, 11.509], [0.001, 4.674, 11.524], [-7.352, 0.036, 12.147], [-1.51, 0.036, 12.149], [-6.995, 1.691, 12.39], [-1.869, 1.691, 12.389], [-8.871, 7.233, 12.906], [-11.78, 6.419, 14.155], [-14.802, 6.403, 14.151], [-10.374, 8.815, 14.356], [-13.286, 8.982, 14.351], [-16.207, 8.806, 14.352], [-8.853, 9.381, 16.444], [-11.802, 9.448, 16.453], [-14.775, 9.442, 16.448], [-10.301, 6.852, 16.388], [-13.288, 6.849, 16.279], [-16.267, 6.852, 16.388], [-8.853, 6.347, 18.52], [-11.808, 6.347, 18.52], [-14.764, 6.347, 18.52], [-10.33, 8.77, 18.52], [-13.286, 8.77, 18.52], [-16.242, 8.77, 18.52], [-8.853, 8.254, 20.736], [-11.808, 8.254, 20.736], [-14.764, 8.254, 20.736], [-10.33, 5.831, 20.736], [-13.286, 5.831, 20.736], [-16.242, 5.831, 20.736]]}, "structure_relaxed_by_DFT": {"cell_angstrom": [[0.0, 4.845, 0.0], [-8.867, 0.0, 0.0], [0.0, 0.0, 26.236]], "elements": ["N", "N", "Si", "Si", "O", "O", "Si", "Si", "N", "N", "N", "N", "Si", "Si", "O", "O", "Si", "Si", "N", "N", "N", "N", "Si", "Si", "O", "O", "Si", "Si", "N", "N", "Cu", "Cu", "Cu", "Au", "Au", "Au", "Cu", "Cu", "Cu", "Au", "Au", "Au", "Cu", "Cu", "Cu", "Au", "Au", "Au", "Cu", "Cu", "Cu", "Au", "Au", "Au"], "positions_angstrom": [[-6.323, 4.122, 5.5], [-2.544, 4.122, 5.5], [-5.902, 2.63, 5.893], [-2.966, 2.63, 5.892], [-4.434, 2.021, 5.568], [-0.0, 4.723, 6.425], [-7.265, 4.827, 6.689], [-1.602, 4.827, 6.689], [-6.849, 1.662, 6.904], [-2.018, 1.662, 6.904], [-1.917, 4.1, 8.267], [-6.95, 4.1, 8.267], [-1.562, 2.424, 8.415], [-7.304, 2.424, 8.415], [0.0, 2.158, 8.77], [-4.432, 4.583, 9.089], [-2.876, -0.001, 9.482], [-5.99, -0.001, 9.481], [-2.523, 1.679, 9.631], [-6.342, 1.678, 9.631], [-6.293, 4.101, 11.021], [-2.568, 4.102, 11.021], [-6.001, 2.415, 11.165], [-2.86, 2.415, 11.166], [-4.43, 2.102, 11.516], [0.004, 4.704, 11.475], [-7.36, 0.039, 12.135], [-1.499, 0.04, 12.134], [-7.006, 1.7, 12.364], [-1.852, 1.701, 12.362], [-8.862, 7.342, 12.88], [-11.771, 6.404, 14.116], [-14.814, 6.401, 14.115], [-10.397, 8.84, 14.327], [-13.292, 8.965, 14.336], [-16.189, 8.835, 14.326], [-8.857, 9.408, 16.387], [-11.791, 9.502, 16.41], [-14.791, 9.5, 16.408], [-10.296, 6.866, 16.308], [-13.292, 6.856, 16.221], [-16.283, 6.866, 16.309], [-8.856, 6.313, 18.433], [-11.812, 6.313, 18.433], [-14.767, 6.313, 18.433], [-10.334, 8.736, 18.433], [-13.289, 8.736, 18.433], [-16.245, 8.736, 18.433], [-8.856, 8.219, 20.649], [-11.812, 8.219, 20.649], [-14.767, 8.219, 20.649], [-10.334, 5.797, 20.649], [-13.289, 5.797, 20.649], [-16.245, 5.797, 20.649]]}, "notes_on_the_results": {"warnings": ["The first layer has been pulled out of shape. For 1 of its 3 Cu, the nearest atom of the film's other layers is 3.75 Å away, against 2.71 Å as it was laid. Parting the film just behind that layer wasn't calculated."]}, "run_times": ["search of a film's placings with PET-MAD (54 atoms): 49 s on 16 vCPUs (Intel Xeon).", "r²SCAN+rVV10 relaxation of a slab, 5 runs (24 to 54 atoms): 33 to 521 s each on 16 vCPUs (AMD EPYC, Intel Xeon).", "r²SCAN+rVV10 levels of a slab (54 atoms): 44 s on 16 vCPUs (Intel Xeon)."]}